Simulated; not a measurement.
{"formula": "Hf6AuSn2", "space_group": "P-62m", "property": "Mössbauer parameters", "of": {"nucleus": "119Sn"}, "method": {"name": "r²SCAN", "program": "dft", "known_error": "In our tests its isomer shifts missed 27 measured ones by 0.12 mm/s on average, and its splittings were typically a quarter off, and too large for tin(II)."}, "notes": ["The parameters are for atoms at rest. Velocities are for the γ ray of 23.87 keV. The splitting has the sign of eQVzz, for the excited level's tabulated quadrupole moment Q of −132 mb (Stone, IAEA, INDC(NDS)-0833, 2021).", "The isomer shift is against CaSnO₃ or SnO₂, from the density at the nucleus by a straight line that is fitted to the measured shifts of 27 sites. How well it ranks similar crystals hasn't been tested.", "Spin–orbit coupling is left out, which can move the gradients at and beside Hf, Au and Sn. In our tests it moved some heavy elements' by next to nothing, and Bi's in Bi₂Se₃ by over half."], "values": {"sites": {"Sn": {"isomer_shift_mm_per_s": 1.62, "quadrupole_splitting_mm_per_s": -0.79, "Vzz_1e21_V_per_m2": 9.51, "asymmetry": 0, "Vzz_axis": "along c"}}}, "structure": {"cell": {"a": 7.858, "c": 3.625}, "sites": [["Hf", "3f", 0.3993, 0, 0], ["Hf", "3g", 0.7403, 0, 0.5], ["Au", "1a", 0, 0, 0], ["Sn", "2d", "1/3", "2/3", 0.5]], "relaxed_in": "r²SCAN", "starting_structure": "a calculated one from the Alexandria database"}, "ground_state": {"method": "r²SCAN", "program": "dft", "energy_above_hull_meV_per_atom": 17, "magnetic_order": "none"}, "notes_on_the_results": {"notes": ["By Löwdin's projections, Sn's valence shell holds 1.27 s and 3.16 p electrons, of which the p orbital along the axis of Vzz holds 0.96 electrons, and the two across it 1.10 each on average. These counts move charge from anions to cations, so they compare only between sites with like neighbours, and to about 0.03 electron. In our tests an imbalance of under 0.2 electron followed the gradient poorly. In a few test crystals an s electron was worth about +3.6 mm/s of shift, and a p electron −0.4."]}, "run_times": {"this_property": ["r²SCAN single point with electric field gradients (9 atoms, 2,783 k-points): 51 s on 16 vCPUs (Intel Xeon).", "r²SCAN single point with electric field gradients (9 atoms, 1,152 k-points): 2.3 min on 4 vCPUs (Intel Xeon).", "r²SCAN single point (9 atoms, 686 k-points): 1.8 min on 4 vCPUs (Intel Xeon).", "Together these used 30 vCPU-minutes."]}}